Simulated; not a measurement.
{"formula": "Rb3CeHo2S6", "space_group": "C2/m", "property": "refractive index and optical absorption", "method": {"name": "r²SCAN+rVV10 by independent particles, moved to HSE06's gap, without excitons, local fields, phonons or spin–orbit coupling", "program": "our DFT code", "known_error": "We have no test on magnets or with 4f electrons held in the core, and in our tests on 54 other crystals with direct gaps over 1.2 eV, it missed the refractive index measured below the gap by 3% on average."}, "notes": ["Spin–orbit coupling, which is left out, splits a partly filled f shell, and may change the gap and this spectrum markedly.", "The onsets share the error of HSE06's gap. We have no test on such magnets, and in our tests on 44 magnetic insulators of 3d metals HSE06 missed the measured gap by 0.7 eV on average.", "Coordinates of k are in the reciprocal axes of the conventional cell.", "The remaining notes are on the crystal's structure and ground state.", "Ho is calculated as trivalent, with its 4f electrons held in the core, so their moment and levels are left out. Its PAW file is pslibrary's, regenerated with an added f projector that was set by agreement with VASP.", "r²SCAN leaves the 4f electron of trivalent Ce at the Fermi level, which can make an insulator a metal. A partly filled 4f shell has several states in r²SCAN, and a calculation can end in one that is up to 0.1 eV per atom above the lowest.", "Beside the open 4f shell of trivalent Ce, Eu or Yb, the gap in r²SCAN+rVV10 usually opens at the 4f levels, and was 4 to 8 times too narrow in our tests on five oxides.", "r²SCAN+rVV10 can choose the wrong magnetic order, or give one to a crystal that really has none."], "caution": "Some of these results are doubtful; see the notes after them.", "values": {"refractive_index_at_long_wavelengths": 2.0, "electronic_permittivity": 3.99, "refractive_index_at_589_nm": 2.05, "refractive_index_at_589_nm_by_polarisation": {"perpendicular to the ab plane": 1.99, "along b": 2.08, "along a": 2.08}, "birefringence_at_long_wavelengths": 0.075, "birefringence_at_589_nm": 0.086, "abbe_number": 27, "onset_of_direct_absorption_at_1_per_μm_eV": 3.16, "onset_above_band_gap_eV": 0.23, "onset_of_direct_absorption_at_10_per_μm_eV": 5.45, "direct_absorption_at_589_nm_per_μm": 0, "efficiency_of_an_ideal_solar_cell_0.5_μm_thick_by_direct_absorption_percent": 2.6}, "structure": {"cell": {"a": 7.089, "b": 12.278, "c": 7.963, "beta": 107.28}, "sites": [["Rb", "2a", 0, 0, 0], ["Rb", "4g", 0, 0.3354, 0], ["Ce", "2d", 0, 0.5, 0.5], ["Ho", "4h", 0, 0.1669, 0.5], ["S", "4i", 0.2202, 0, 0.6943], ["S", "8j", 0.2374, 0.3277, 0.695]], "relaxed_in": "r²SCAN+rVV10", "starting_structure": "a calculated one from the Alexandria database"}, "ground_state": {"method": "r²SCAN+rVV10", "program": "our DFT code", "energy_above_hull_meV_per_atom": 6, "magnetic_order_without_the_4f_moments_of_Ho": "ferromagnetic", "kind_of_order_is_decided_in_this_method": false}, "notes_on_the_results": {"notes": ["Every transition is moved up by 2.18 eV, which makes the least direct gap 2.94 eV, as in HSE06. That is also its band gap.", "The transition across r²SCAN+rVV10's least direct gap, at the zone-boundary point k = (0, 1, 0), is weak: its Kane energy 2|p|²/m is 0.01 eV, as a mean over polarisations. The first transition at that point whose mean Kane energy is 1 eV or more lies 2.47 eV higher.", "Some polarisation reaches 1 per μm at 3.11 eV, but from 3.34 to 5.33 eV none does, and only at 5.34 eV do they all. The first polarisation lies along b and the last nearly perpendicular to the ab plane, 90° apart. In between, the strongest absorption falls back to 0.10 per μm, at 4.49 eV.", "Up to 10 eV, the mean ε₂, smoothed by 0.1 eV, has peaks of 0.16 at 3.2 eV, 5.6 at 6.4 eV, 7.1 at 8.8 eV and 7.0 at 9.7 eV.", "Sunlight (AM1.5G) offers 2.2 mA/cm² above the band gap of 2.94 eV, of which a film 500 nm thick on a mirror, with no reflection at its front, absorbs 1.1. With only the radiative loss of a perfect absorber with that gap, a film's efficiency would be 2.6%. That is as uncertain as the absorption near the edge.", "The shift exceeds the gap that it corrects, so the strength of the absorption near the edge is uncertain. Where that absorption is strong, the index is uncertain too, even at long wavelengths. In a magnet one shift for all transitions is crude, and those within an ion's own shell, which colour many such crystals, are missing. The 4f electrons of Ho are held in the core, so every transition from or to them is missing, and the real crystal can absorb light below these onsets. r²SCAN+rVV10 misplaces the f levels of Ce, so the transitions from or to them are unreliable.", "A weaker band lies below the main absorption, and the onset at 1 per μm may be either's.", "The remaining notes are on the crystal's structure and ground state.", "The magnetic order is undecided, since the lowest states are too close to rank with confidence."]}, "run_times": {"this_property": ["Our DFT code, HSE06 single point with band energies (12 atoms, 3×3×3 k-mesh, bands at 5 k-points, spin-polarised): 5.4 min on 16 vCPUs (Intel Xeon).", "Our DFT code, r²SCAN+rVV10 single point with independent-particle optics, 2 runs (12 atoms, 162 k-points, spin-polarised): 81 s (1 k-point for the optics, 41 empty bands) and 5.6 min (82 empty bands, k·p interpolation between the k-points) on 16 vCPUs.", "Together these used 3.3 vCPU-hours."]}}